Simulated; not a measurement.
{"formula": "Nb3Fe8Sn", "space_group": "P3m1", "property": "relaxed structure and formation energy", "method": {"name": "r²SCAN", "program": "dft", "known_error": "On magnetic metals in our tests, it missed measured formation enthalpies by 0.08 eV per atom and volumes by 2% on average. Its competing phases and elements may have used any of our builds. Put on one zero, their energies agreed within 0.13 meV per atom in nine of ten, but about one magnetic run in fifty ended in another state."}, "notes": ["A learned potential took the relaxation's first steps, and DFT finished it. No distortion of lower symmetry was looked for, except any that an order of spins or orbitals brings, so the crystal may be unstable against one.", "The values with spin–orbit coupling rest on a further run, with no atom moved and the spins started along c. All the others leave it out.", "The hull is built from a list of measured and predicted phases of these elements, in the same method. Most of those were relaxed by a learned potential and then loosely by DFT, which in a few left the potential's cell as it was.", "In our tests the cohesive energies of 22 transition metals missed by 0.4 eV per atom on average, and a compound carries its elements' errors in proportion.", "The states at the Fermi level are averaged over about 0.1 eV.", "A label such as Nb1 counts that element's sites, in the structure's order.", "The formation energy is relative to bcc Nb, ferromagnetic bcc Fe and grey Sn.", "Our list of phases has no other structure of this formula, so none was compared.", "r²SCAN puts the magnetic metals Cr, Fe and Co too low in energy beside many of their compounds, so one that has been made can seem unstable, most of all where that element is among its competing phases. In our tests, the formation energies of CoSb, Co₂P, Zr₂Co, HfCo₂, FeGe, FeSi and Cr₃Si lay about 0.1 to 0.2 eV per atom above measured ones, but those of Pt's alloys with Cr or Fe (CrPt₃, FePt, FePt₃ and Fe₃Pt) lay about as far below. r²SCAN puts grey tin, the reference for Sn, about 0.1 eV per atom too far below white tin, the metal (against the real difference in Mehl et al., arXiv:2010.07168). So a metal's formation energy can be about 0.1 eV too high for each Sn atom, as our fit to measured intermetallics also finds, with a wide scatter. That changes its energy above the hull only where elemental Sn is a competing phase.", "r²SCAN can give a metal moments that are too large, or that the real one lacks, and can choose the wrong order."], "caution": "Some of these results are doubtful; see the notes after them.", "values": {"formation_energy_eV_per_atom": -0.022, "energy_above_hull_meV_per_atom": 53, "cohesive_energy_eV_per_atom": 5.01, "band_gap_eV": 0.0, "states_at_fermi_level_per_eV_per_atom": 0.84, "unenhanced_sommerfeld_coefficient_mJ_per_K2_per_mol_of_atoms": 1.98, "density_g_per_cm3": 8.44, "volume_Å3_per_atom": 13.84, "magnetic_order": "ferrimagnetic", "kind_of_order_is_decided_in_this_method": false, "net_moment_μB_per_formula_unit": 17.21, "formation_energy_with_spin_orbit_eV_per_atom": -0.023, "band_gap_with_spin_orbit_eV": 0.0, "states_at_fermi_level_with_spin_orbit_per_eV_per_atom": 0.84, "dimensions_of_bonding": 3, "is_polar": true, "nearest_neighbours_Å": {"Fe–Fe": 2.42, "Nb–Fe": 2.79, "Fe–Sn": 2.88}, "neighbours": {"Nb1": "12 Fe (9 at 2.88 and 3 at 2.89 Å), 3 Sn at 3.01 Å and 1 Nb at 3.02 Å", "Nb2": "12 Fe (3 at 2.80, 3 at 2.87 and 6 at 2.88 Å) and 4 Nb (3 at 2.97 and 1 at 3.02 Å)", "Nb3": "12 Fe (3 at 2.79, 3 at 2.87 and 6 at 2.88 Å), 3 Nb at 2.97 Å and 1 Sn at 3.04 Å", "Fe1": "6 Fe at 2.43 Å and 6 Nb at 2.87 Å [icosahedron]", "Fe2": "6 Fe at 2.47 Å, 3 Sn at 2.88 Å and 3 Nb at 2.88 Å [icosahedron]", "Fe3": "6 Fe at 2.42 to 2.48 Å, 5 Nb (1 at 2.79 and 4 at 2.88 Å) and 1 Sn at 2.88 Å [icosahedron]", "Fe4": "6 Fe (3 at 2.43 and 3 at 2.47 Å), 4 Nb (1 at 2.80, 2 at 2.88 and 1 at 2.89 Å) and 2 Sn at 2.89 Å [icosahedron]", "Sn": "12 Fe (6 at 2.88 and 6 at 2.89 Å) and 4 Nb (3 at 3.01 and 1 at 3.04 Å)"}, "lowest_mixture_of_other_formulas": [{"formula": "Fe", "share_of_atoms": 0.667}, {"formula": "Nb3Sn", "space_group": "Pm-3n", "share_of_atoms": 0.333, "formation_energy_eV_per_atom": -0.226, "structure_is_from": "the Materials Project"}], "energy_above_that_mixture_meV_per_atom": 53}, "structure": {"cell": {"a": 4.905, "c": 7.969}, "sites": [["Nb", "1a", 0, 0, 0], ["Nb", "1a", 0, 0, 0.3786], ["Nb", "1b", "1/3", "2/3", 0.4925], ["Fe", "1c", "2/3", "1/3", 0.4358], ["Fe", "1c", "2/3", "1/3", 0.9361], ["Fe", "3d", 0.4978, 0.5022, 0.1891], ["Fe", "3d", 0.8348, 0.1652, 0.6827], ["Sn", "1b", "1/3", "2/3", 0.8737]], "relaxed_in": "r²SCAN", "before_relaxation": {"source": "a calculated one, made by putting other elements into a structure from the Materials Project or the Crystallography Open Database and relaxing it with the learned potential PET-OMat", "space_group": "P3m1", "cell": {"a": 4.833, "c": 7.945}, "sites": [["Nb", "1a", 0, 0, 0], ["Nb", "1a", 0, 0, 0.3706], ["Nb", "1b", "1/3", "2/3", 0.5005], ["Fe", "1c", "2/3", "1/3", 0.4323], ["Fe", "1c", "2/3", "1/3", 0.9383], ["Fe", "3d", 0.4978, 0.5022, 0.1897], ["Fe", "3d", 0.835, 0.165, 0.6801], ["Sn", "1b", "1/3", "2/3", 0.8731]]}}, "notes_on_the_results": {"notes": ["The relaxed crystal is itself among the listed phases, one from Alexandria.", "The magnetic order is undecided, since the lowest states are too close to rank with confidence."]}, "run_times": {"relaxation_and_ground_state": ["The learned potential PET-OMat, first guess at the structure, which DFT may not use (12 atoms): 18 s on 4 vCPUs (AMD EPYC).", "r²SCAN single point, 2 runs (12 atoms, spin-polarised): 43 s (75 k-points) and 92 s (320 k-points, light settings) on 4 vCPUs (AMD EPYC).", "r²SCAN relaxation, 4 runs (spin-polarised): from 25 s (12 atoms, 288 k-points, 7 steps) to 56 s (24 atoms, 144 k-points, 6 steps) on 16 vCPUs (AMD EPYC), summing to 2.2 min.", "r²SCAN single point, 9 runs (12 atoms, 320 k-points, light settings): from 17 s to 42 s (spin-polarised) on 4 vCPUs (AMD EPYC), summing to 4.2 min.", "r²SCAN single point, 13 runs (spin-polarised): from 13 s (24 atoms, 192 k-points, light settings) to 58 s (24 atoms, 400 k-points) on 16 vCPUs (AMD EPYC), summing to 5.8 min.", "r²SCAN single point with band energies (12 atoms, 800 k-points, bands at 190 k-points, spin-polarised): 52 s on 16 vCPUs (AMD EPYC).", "r²SCAN single point with density of states (12 atoms, 144 k-points, 1,152-point k-mesh for the density of states, spin-polarised): 21 s on 16 vCPUs (AMD EPYC).", "r²SCAN+SOC single point with density of states (12 atoms, 144 k-points, 1,152-point k-mesh for the density of states): 63 s on 16 vCPUs (AMD EPYC).", "Together these used 3.2 vCPU-hours."]}}